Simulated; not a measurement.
{"formula": "Cu6ZnAl2", "space_group": "C2/c", "property": "relaxed structure and formation energy", "method": {"name": "r²SCAN", "program": "dft", "known_error": "On alloys and other crystals with few anions or none in our tests, it missed measured formation enthalpies by 0.05 eV per atom and volumes by 1.5% on average. Its competing phases and elements may have used any of our builds. Put on one zero, their energies agreed within 0.13 meV per atom in nine of ten, but about one magnetic run in fifty ended in another state."}, "notes": ["A learned potential took the relaxation's first steps, and DFT finished it. No distortion of lower symmetry was looked for, except any that an order of spins or orbitals brings, so the crystal may be unstable against one.", "The hull is built from a list of measured and predicted phases of these elements, in the same method. Most of those were relaxed by a learned potential and then loosely by DFT, which in a few left the potential's cell as it was.", "In our tests the cohesive energies of 22 transition metals missed by 0.4 eV per atom on average, and a compound carries its elements' errors in proportion.", "The states at the Fermi level are averaged over about 0.1 eV.", "A label such as Cu1 counts that element's sites, in the structure's order.", "The formation energy is relative to fcc Cu, hcp Zn and fcc Al.", "Our list of phases has no other structure of this formula, so none was compared."], "structure": {"cell": {"a": 11.846, "b": 8.614, "c": 4.395, "beta": 97.91}, "sites": [["Cu", "8f", 0.0551, 0.1254, 0.03], ["Cu", "8f", 0.1113, 0.3748, 0.3079], ["Cu", "8f", 0.2216, 0.3757, 0.8665], ["Zn", "4e", 0, 0.6243, 0.25], ["Al", "8f", 0.167, 0.1253, 0.5819]], "relaxed_in": "r²SCAN", "before_relaxation": {"source": "a calculated one from the Alexandria database", "space_group": "C2/c", "cell": {"a": 12.021, "b": 8.739, "c": 4.436, "beta": 98.04}, "sites": [["Cu", "8f", 0.0552, 0.125, 0.0303], ["Cu", "8f", 0.1122, 0.3741, 0.3081], ["Cu", "8f", 0.2229, 0.3762, 0.8652], ["Zn", "4e", 0, 0.6235, 0.25], ["Al", "8f", 0.1663, 0.1254, 0.5829]]}}, "values": {"formation_energy_eV_per_atom": -0.143, "energy_above_hull_meV_per_atom": 52, "cohesive_energy_eV_per_atom": 3.7, "band_gap_eV": 0.0, "states_at_fermi_level_per_eV_per_atom": 0.22, "unenhanced_sommerfeld_coefficient_mJ_per_K2_per_mol_of_atoms": 0.52, "density_g_per_cm3": 7.48, "volume_Å3_per_atom": 12.34, "magnetic_order": "none", "dimensions_of_bonding": 3, "is_polar": false, "nearest_neighbours_Å": {"Cu–Cu": 2.48, "Cu–Zn": 2.49, "Cu–Al": 2.51}, "neighbours": {"Cu1": "5 Cu (1 at 2.48, 2 at 2.52 and 2 at 2.62 Å), 4 Al at 2.52 to 2.61 Å and 1 Zn at 2.52 Å", "Cu2": "5 Cu at 2.48 to 2.62 Å, 3 Zn (1 at 2.49, 1 at 2.52 and 1 at 2.62 Å) and 2 Al at 2.51 and 2.60 Å", "Cu3": "5 Cu (1 at 2.48, 2 at 2.51 and 2 at 2.62 Å), 4 Al (2 at 2.52, 1 at 2.53 and 1 at 2.60 Å) and 1 Zn at 2.60 Å", "Zn": "10 Cu at 2.49 to 2.62 Å", "Al": "10 Cu at 2.51 to 2.61 Å"}, "shortest_distances_of_other_pairs_Å": {"Al–Al": 3.07, "Zn–Zn": 3.07, "Zn–Al": 3.08}, "lowest_mixture_of_other_formulas": [{"formula": "Cu3Al", "space_group": "Pmmn", "share_of_atoms": 0.518, "formation_energy_eV_per_atom": -0.199, "structure_is_from": "the Materials Project"}, {"formula": "Cu9Al4", "space_group": "P-43m", "share_of_atoms": 0.301, "formation_energy_eV_per_atom": -0.23, "structure_is_from": "the Materials Project"}, {"formula": "Cu5Zn8", "space_group": "I-43m", "share_of_atoms": 0.181, "formation_energy_eV_per_atom": -0.126, "structure_is_from": "the Materials Project"}], "energy_above_that_mixture_meV_per_atom": 52}, "notes_on_the_results": {"notes": ["No lower state came from starting with parallel spins."]}, "run_times": {"relaxation_and_ground_state": ["The learned potential PET-MAD, first guess at the structure, which DFT may not use (18 atoms): 16 s on 4 vCPUs (AMD EPYC).", "r²SCAN single point (18 atoms, 50 k-points, spin-polarised): 42 s on 4 vCPUs (Intel Xeon).", "r²SCAN single point, 4 runs (18 atoms): from 17 s (147 k-points, spin-polarised, light settings) to 25 s (432 k-points) on 16 vCPUs (Intel Xeon), summing to 78 s.", "r²SCAN relaxation, 2 runs (18 atoms): 21 s (175 k-points, 4 steps) and 32 s (432 k-points, 5 steps) on 16 vCPUs (Intel Xeon).", "r²SCAN single point with band energies (18 atoms, 243 k-points, bands at 294 k-points): 48 s on 16 vCPUs (Intel Xeon).", "Together these used 52 vCPU-minutes."]}}